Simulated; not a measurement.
{"formula": "TlAg(CO3)2", "space_group": "R-3", "property": "band gap", "method": {"name": "HSE06, without phonons or spin–orbit coupling, but for the values that name the coupling", "program": "dft", "known_error": "In our tests on 80 compounds of Cu or Ag, HSE06 missed the measured gap by 0.35 eV on average, and was usually too narrow."}, "notes": ["The change that spin–orbit coupling makes to the gap is from HSE06 made self-consistent with it.", "Coordinates of k are in the reciprocal axes of the conventional cell."], "values": {"band_gap_eV": 2.29, "gap_type": "indirect", "valence_top_at": "zone-boundary point k = (0, 0.5, 1)", "conduction_bottom_at": "Γ", "least_direct_gap_eV": 2.35, "least_direct_gap_at": "Γ", "band_gap_with_spin_orbit_eV": 2.27, "least_direct_gap_with_spin_orbit_eV": 2.31}, "structure": {"cell": {"a": 4.984, "c": 17.207}, "sites": [["Tl", "3a", 0, 0, 0], ["Ag", "3b", 0, 0, 0.5], ["C", "6c", 0, 0, 0.2593], ["O", "18f", 0.0011, 0.2586, 0.7416]], "relaxed_in": "r²SCAN", "starting_structure": "a calculated one from the Alexandria database"}, "ground_state": {"method": "r²SCAN", "program": "dft", "energy_above_hull_meV_per_atom": 0, "band_gap_eV": 1.13, "band_gap_with_spin_orbit_eV": 1.1, "magnetic_order": "none"}, "run_times": {"this_property": ["HSE06 single point with band energies (10 atoms, 196 k-points, bands at 2 k-points): 27 s on 16 vCPUs (AMD EPYC).", "HSE06 single point (10 atoms, 32 k-points): 6 s on 16 vCPUs (AMD EPYC).", "HSE06+SOC single point (10 atoms, 32 k-points): 20 s on 16 vCPUs (AMD EPYC).", "Together these used 14 vCPU-minutes."]}}